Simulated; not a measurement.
{"formula": "Sr2FeN2", "space_group": "P-1", "property": "magnetic ground state among collinear orders", "method": {"name": "r²SCAN", "program": "dft", "known_error": "On insulators without a U in our tests, it told rightly whether a magnet has a net moment or is an antiferromagnet in 124 of 135, missed measured ordered moments by 0.4 μB on average, and gave an order to 9 of 22 that really have none. Its competing phases and elements may have used one too. Put on one zero, their energies agreed within 0.13 meV per atom in nine of ten, but about one magnetic run in fifty ended in another state."}, "notes": ["The moments are spins alone, and a site's is that within a sphere whose radius is about 0.4 of its atom's shortest bond.", "A label such as Fe1 counts that element's sites, in the structure's order.", "r²SCAN puts the magnetic metals Cr, Fe and Co too low in energy beside many of their compounds, so this crystal's energy above the hull may be too high."], "caution": "Some of these results are doubtful; see the notes after them.", "structure": {"cell": {"a": 6.514, "b": 8.678, "c": 8.908, "alpha": 90.18, "beta": 109.41, "gamma": 102.32}, "sites": [["Sr", "2i", 0.114, 0.6941, 0.8312], ["Sr", "2i", 0.1356, 0.7006, 0.238], ["Sr", "2i", 0.2715, 0.4366, 0.5654], ["Sr", "2i", 0.3577, 0.1356, 0.8574], ["Sr", "2i", 0.3905, 0.1544, 0.3218], ["Fe", "1a", 0, 0, 0], ["Fe", "2i", 0.0882, 0.8939, 0.5233], ["Fe", "2i", 0.3916, 0.4679, 0.0897], ["N", "2i", 0.1851, 0.7156, 0.5485], ["N", "2i", 0.2107, 0.1085, 0.5446], ["N", "2i", 0.2599, 0.9293, 0.0681], ["N", "2i", 0.294, 0.4389, 0.865], ["N", "2i", 0.3011, 0.4445, 0.2692]], "relaxed_in": "r²SCAN", "starting_structure": "a calculated one from the Materials Project"}, "values": {"magnetic_order": "ferrimagnetic", "kind_of_order_is_decided_in_this_method": false, "net_moment_μB_per_formula_unit": 0.4, "magnetisation_T": 0.05, "site_moments_μB": {"Fe1": 2.42, "Fe2": [1.73, -2.37], "Fe3": [2.62, -2.62], "N1": [0.01, -0.14], "N3": 0.07, "N5": [0.11, -0.11]}, "list_of_orders": [{"order": "the ground state's order (spins opposed in all of the Fe2–Fe2 pairs at 2.34 Å, all of the Fe3–Fe3 pairs at 2.46 Å, half of the Fe1–Fe3 pairs at 4.22 Å and half of the Fe1–Fe2 pairs at 4.59 Å)", "energy_meV_per_magnetic_atom": -193}, {"order": "spins opposed in all of the Fe2–Fe2 pairs at 2.34 Å, all of the Fe3–Fe3 pairs at 2.46 Å, all of the Fe1–Fe3 pairs at 4.22 Å and none of the Fe1–Fe2 pairs at 4.59 Å", "energy_meV_per_magnetic_atom": -190}, {"order": "spins opposed in all of the Fe2–Fe2 pairs at 2.34 Å, all of the Fe3–Fe3 pairs at 2.46 Å, none of the Fe1–Fe3 pairs at 4.22 Å and all of the Fe1–Fe2 pairs at 4.59 Å", "energy_meV_per_magnetic_atom": -179}, {"order": "parallel spins", "energy_meV_per_magnetic_atom": 0}]}, "ground_state": {"method": "r²SCAN", "program": "dft", "energy_above_hull_meV_per_atom": 12}, "notes_on_the_results": {"notes": ["By their coarse meshes of k-points, the list's energies can be several meV off.", "The magnetic order is undecided, since most of the net moment is that of Fe spins, alone or in chains or layers, on which the other spins' couplings largely cancel, and no order was obtained that differs only in that these alternate. The values are for the one that ends lowest. Spins are opposed in all of the Fe2–Fe2 pairs at 2.34 Å and in all of the Fe3–Fe3 pairs at 2.46 Å.", "This is the lowest state found from 54 collinear starts. The list's distances and energies, per Fe, are from rougher runs with fewer k-points, on one structure close to the final one. With the two compared states relaxed and with the full k-points, this state lies 194 meV per Fe below parallel spins. The list leaves out further states, from −142 up. In the list, the states at −179 and 0 are metals.", "In its magnetic order, a distortion shifts atoms by up to 0.06 Å, which is averaged out in the structure that is given. Before that averaging, half of Fe2 has 3 N (1 at 1.76, 1 at 1.79 and 1 at 1.81 Å) and half has 3 N (1 at 1.80, 1 at 1.87 and 1 at 1.88 Å).", "Without a U, the gap in r²SCAN of a compound with moments on an open d shell can be several times too narrow."]}}